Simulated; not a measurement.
{"formula": "LiSrInO3", "space_group": "P2_1/m", "property": "orbital make-up of the electronic states", "method": {"name": "r²SCAN, with Löwdin's projections of the states", "program": "our DFT code", "known_error": "In our tests on 61 crystals, our DFT code and VASP agreed within 0.05 eV on a centre and 1 point on a share nine times in ten, but another choice of orbitals often changes a share by 10 to 60% of itself, and typically moves a centre by 0.1 eV, or by 0.3 for an early metal's d and 0.7 for a metal's p."}, "notes": ["Our DFT code projects the states on free atoms' orbitals, made orthogonal by Löwdin's method, and our own script averages over energy, so counts and shares are approximate.", "A shell's centre is the mean energy of the middle 80% of its filled states, over all its element's atoms, and its marks are the means around their 10% and 90% points. Its count includes its share of the bonds, so a formally empty shell has one too.", "What a shell has below the lowest energy that is counted, as in the 2s bands of N, O and F, is left out, so its count can be short.", "Energies are from the valence-band top, and states are counted down to −12 eV, or −17 for In 5s. A shell may have gaps between its marks, so its centre is a mean and needn't be a level. Weight in a distant band can pull a mark far out, and the centre too.", "The shares of the highest filled and the lowest empty state are means over any states that are degenerate with them. Those within 0.3 eV can differ, since a flatter band nearby can outweigh that state.", "The empty d shell of Sr is projected on for the shares, and not for the counts.", "The d shell of Sr is wide enough to take in part of the neighbours' states, so its weight in the filled states can be too high.", "These states are calculated without spin–orbit coupling, which would split In 5p.", "The remaining notes are on the crystal's structure and ground state.", "The gap in r²SCAN is typically 20 to 30% too narrow, by our tests."], "caution": "Some of these results are doubtful; see the notes after them.", "structure": {"cell": {"a": 6.9, "b": 3.321, "c": 7.061, "beta": 104.86}, "sites": [["Li", "2e", 0.0878, 0.25, 0.0921], ["Sr", "2e", 0.1952, 0.25, 0.7363], ["In", "2e", 0.6688, 0.25, 0.6664], ["O", "2e", 0.1217, 0.25, 0.363], ["O", "2e", 0.5517, 0.25, 0.3445], ["O", "2e", 0.8088, 0.25, 0.9758]], "relaxed_in": "r²SCAN", "starting_structure": "a calculated one from the Alexandria database"}, "values": {"filled_shells": {"In 5s": {"electrons_per_atom": 0.6, "centre_eV": -4.24, "lower_mark_eV": -6.5, "upper_mark_eV": -3.5}, "In 5p": {"electrons_per_atom": 0.8, "centre_eV": -2.41, "lower_mark_eV": -3.4, "upper_mark_eV": -1.3}, "O 2p": {"electrons_per_atom": 5.2, "centre_eV": -1.25, "lower_mark_eV": -3.4, "upper_mark_eV": -0.2}}, "shares_within_0.3_eV_of_the_valence_band_top_percent": {"O 2p": 94, "Sr 4d": 2, "the rest": 3}, "shares_within_0.3_eV_of_the_conduction_band_bottom_percent": {"In 5s": 23, "O 2p": 16, "Sr 4d": 3, "In 5p": 1, "the rest": 58}, "shares_of_the_highest_filled_state_percent": {"O 2p": 96, "Sr 4d": 2, "the rest": 3}, "shares_of_the_lowest_empty_state_percent": {"In 5s": 22, "O 2p": 12, "Sr 4d": 3, "In 5p": 1, "the rest": 62}}, "ground_state": {"method": "r²SCAN", "program": "our DFT code", "energy_above_hull_meV_per_atom": 29, "magnetic_order": "none"}, "notes_on_the_results": {"notes": ["The rest of the states lies in shells that aren't named, such as most elements' outer s, or in no orbital, as between the atoms. At the conduction-band bottom it is so large that the named shells are a poor description. Most metals' empty p shells aren't projected on, so their neighbours' counts and shares take in part of that weight."]}, "run_times": {"this_property": ["Our DFT code, r²SCAN single point with density of states, 2 runs (12 atoms, 128 k-points, 1,224-point k-mesh for the density of states): 29 to 56 s each on 16 vCPUs (Intel Xeon).", "Of these, the runs added for the analysis of the shells (methods run: r²SCAN) used 7.7 vCPU-minutes.", "Of these, the runs added for the analysis of the band edges (methods run: r²SCAN) used 15 vCPU-minutes.", "A calculation may also rest on runs that weren't added for it."]}}